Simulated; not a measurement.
{"formula": "BaSiO3", "space_group": "R-3m", "property": "point defect", "of": {"defect": "O vacancy", "site": ["O", "18h", 0.1413, 0.8587, 0.5583]}, "method": {"name": "DD-RSH-CAM supercell at one k-point, with the atoms held where r²SCAN left them after a search in PBEsol, and corrected for its size", "program": "VASP 6.6.1, with our DFT code for the band gap and the permittivities, and pydefect 0.10.1 for the correction", "known_error": "Seven anion vacancies' levels were 0.2 eV from measured ones on average."}, "notes": ["The remaining notes are on the crystal's structure and ground state.", "A real form can lie above another if it is made at high pressure or temperature. DFT can also misrank two forms, as r²SCAN puts rutile above anatase, and hcp Co above bcc.", "The gap in r²SCAN is typically 20 to 30% too narrow, by our tests."], "caution": "Some of these results are doubtful; see the notes after them.", "structure": {"cell": {"a": 5.552, "c": 19.967}, "sites": [["Ba", "3a", 0, 0, 0], ["Ba", "6c", 0, 0, 0.2135], ["Si", "3b", 0, 0, 0.5], ["Si", "6c", 0, 0, 0.3806], ["O", "9e", 0.5, 0, 0], ["O", "18h", 0.1413, 0.8587, 0.5583]], "relaxed_in": "r²SCAN", "starting_structure": "a calculated one from the Materials Project"}, "values": {"host_band_gap_eV": 6.88, "stable_charges": [2, 1, 0], "further_charges_may_be_stable": true, "transition_levels": [{"charges": "+2/+1", "above_valence_band_eV": 4.92, "below_conduction_band_eV": 1.96}, {"charges": "+1/0", "above_valence_band_eV": 4.97, "below_conduction_band_eV": 1.91}]}, "ground_state": {"method": "r²SCAN", "program": "our DFT code", "energy_above_hull_meV_per_atom": 256, "magnetic_order": "none"}, "notes_on_the_results": {"notes": ["Charges from +2 to 0 were calculated, in a supercell of 90 atoms whose images lie 10.8 Å apart. There, at one mean-value k-point, away from Γ, VASP relaxed seven defect structures with PBEsol, and then, with r²SCAN, the best at each charge that the defect held. A relaxation stops, often at its first step in the second functional, once it is predicted to gain under 4 meV more in the first or 8 meV in the second, and that gain is counted. One that runs out of steps may have up to 50 meV left. The size correction (after Kumagai and Oba) uses a static permittivity of 17 to 27 by axis. Of two sites it is on the one that is lowest at a charge of +2, by 0.99 eV in PBEsol. Its other charges were started only there, and on another site its levels may differ.", "VASP then ran DD-RSH-CAM on three of the defect's structures and on the perfect cell, with the atoms held. Those are the states that were stable in r²SCAN or might become so, and the hybrid hasn't tested any other charge. The valence-band top is the perfect cell's highest level, moved by r²SCAN's step from its k-point to the true top, and the gap of 6.9 eV is DD-RSH-CAM's by our DFT code. DD-RSH-CAM's share of exact exchange falls from 100% at short range to 27% at long range, which is the inverse of the crystal's electronic permittivity, and is half way between at 0.3 Å.", "As the Fermi level rises through the gap, the defect's charge goes from +2 to +1, then 0. (+2/+1) lies 4.92 eV above the valence-band top and 1.96 eV below the conduction-band bottom. (+1/0) lies 4.97 eV above the valence-band top and 1.91 eV below the conduction-band bottom. No negative state was found to be stable in the gap.", "Counting from the valence-band top, the study from r²SCAN's energies, in HSE06's gap of 5.3 eV, has (+2/+1) at 3.66 eV; (+1/0) at 3.74 eV. That puts (+2/+1) 1.65 eV and (+1/0) 1.57 eV below HSE06's conduction-band bottom.", "At a charge of +2, its 2 nearest Si (at first 1.79 to 1.83 Å away) move about 0.2 Å outwards. At a charge of +1, with one unpaired electron and 56% of the atoms' spin on two O, one Si and one Ba, its 2 nearest Si (at first 1.79 to 1.83 Å away) move about 0.1 Å outwards. At a charge of 0, its 2 nearest Si (at first 1.79 to 1.83 Å away) move about 0.05 Å inwards.", "At a charge of +1, DD-RSH-CAM leaves a force of 0.8 eV/Å, net of any in the perfect cell, on an atom, so that state might gain up to some tenths of an eV by relaxing.", "No run was made at a negative charge, since the search stops where PBEsol shows no level of the defect's own for more electrons, so such a state isn't ruled out.", "The charge +1 is stable by only 0.02 eV, which is within this method's error, so it may not be stable at all. In our tests on nine oxides of Zn, Cd or main-group metals, DD-RSH-CAM's gap was always wider than the measured one, by 0.7 eV on average. So this gap may be too wide, and levels may lie nearer one edge or both than is given.", "The remaining notes are on the crystal's structure and ground state.", "The crystal lies 256 meV per atom above another structure of this formula, one from the Materials Project in space group C2/c."]}, "run_times": {"this_property": ["Our DFT code, r²SCAN DFPT permittivity and Born charges with their ground state (15 atoms, 4×4×4 k-mesh, further k-points of its own for the field's response): 9 s on 16 vCPUs (AMD EPYC).", "Our DFT code, RPA@r²SCAN dielectric matrix at one q-point with its ground state (15 atoms, 4 k-points, 741 empty bands, 150 eV screening cutoff): 12 s on 16 vCPUs (AMD EPYC).", "Our DFT code, DD-RSH-CAM single point (15 atoms, 36 k-points): 19 s on 16 vCPUs (AMD EPYC).", "Our DFT code, DD-RSH-CAM's screened stand-in single point with band energies (15 atoms, 36 k-points, bands at 1 k-point): 31 s on 16 vCPUs (AMD EPYC).", "Our DFT code, r²SCAN single point (15 atoms, 4×4×4 k-mesh): 9 s on 4 vCPUs (AMD EPYC).", "Our DFT code, HSE06 single point with band energies (15 atoms, 36 k-points, bands at 1 k-point): 25 s on 16 vCPUs (AMD EPYC).", "Our DFT code, r²SCAN single point with band energies (15 atoms, 128 k-points, bands at 4 k-points): 8 s on 4 vCPUs (AMD EPYC).", "Our DFT code, r²SCAN DFPT Γ-point phonons, permittivity and Born charges with their ground state (15 atoms, 4×4×4 k-mesh, further k-points of its own for the field's response): 27 s on 16 vCPUs (AMD EPYC).", "pydefect, finite-size charge corrections, 9 runs: 2 to 4 s each on 4 vCPUs (AMD EPYC), summing to 25 s.", "Its runs, timed or not, include those on the perfect crystal, and the semilocal search for the defect's structures."]}}